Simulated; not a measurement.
{"formula": "Sr3Sc2O5Te", "space_group": "P4/mmm", "property": "effective masses", "method": {"name": "r²SCAN without spin–orbit coupling or phonons, as the bare bands' conductivity masses, averaged over each edge's carriers at 300 K", "program": "The DFT code and BoltzTraP2 26.3.1", "known_error": "In our tests against HSE06 with spin–orbit coupling, r²SCAN's mean masses were 8% off for the electrons of 12 semiconductors and 13% off for the holes of nine, which were mostly too light."}, "notes": ["A carrier's mass is the harmonic mean over directions.", "The distance to the next band is the least at one k-point, among the states within 0.1 eV of the edge.", "Spin–orbit coupling on its heavy atoms can change the masses markedly.", "Values are capped at 50 mₑ. A heavier mass is only rough, and the interpolation's noise can make it far too light.", "The remaining notes are on the crystal's structure and ground state.", "The gap in r²SCAN is typically 20 to 30% too narrow, by our tests."], "caution": "Some of these results are doubtful; see the notes after them.", "structure": {"cell": {"a": 4.129, "c": 11.179}, "sites": [["Sr", "1a", 0, 0, 0], ["Sr", "2g", 0, 0, 0.3307], ["Sc", "2h", 0.5, 0.5, 0.1757], ["O", "1c", 0.5, 0.5, 0], ["O", "4i", 0, 0.5, 0.1974], ["Te", "1d", 0.5, 0.5, 0.5]], "relaxed_in": "r²SCAN", "starting_structure": "a calculated one, made by putting other elements into a structure from the Materials Project or the Crystallography Open Database and relaxing it with the learned potential PET-OMat"}, "values": {"electron_mass_mₑ": 0.51, "electron_masses_by_direction_mₑ": {"in the ab plane": 0.7, "along c": 0.33}, "electron_density_of_states_mass_mₑ": 0.53, "effective_density_of_conduction_states_at_300_K_per_cm3": 9.6e+18, "conduction_bottom_at": "Γ", "distance_to_the_next_conduction_band_eV": 0.16, "hole_mass_mₑ": 0.69, "hole_masses_by_direction_mₑ": {"in the ab plane": 0.46, "along c": "over 50"}, "hole_density_of_states_mass_mₑ": 3.9, "effective_density_of_valence_states_at_300_K_per_cm3": 2e+20, "valence_top_at": "X", "distance_to_the_next_valence_band_eV": 0.96}, "ground_state": {"method": "r²SCAN", "program": "dft", "energy_above_hull_meV_per_atom": 14, "magnetic_order": "none"}, "notes_on_the_results": {"notes": ["Holes, whose edge lies at X: 0.46 mₑ in the ab plane and 270 along c, with a harmonic mean of 0.69. Their density-of-states mass, with all bands and valleys, is 3.93 mₑ. At the edge's own wavevector, the next band lies 1.46 eV lower. Among the states within 0.1 eV of the edge, that vertical distance falls to about 0.96 eV.", "With spin–orbit coupling the valence top is at Γ, so the holes' masses may differ from these."]}, "run_times": {"this_property": ["r²SCAN single point with band energies (11 atoms, 50 k-points, bands at 40 k-points): 12 s on 4 vCPUs (AMD EPYC).", "r²SCAN single point with band energies, 5 runs (11 atoms, 50 k-points): from 8 s (bands at 320 k-points) to 31 s (bands at 158 k-points) on 16 vCPUs (AMD EPYC), summing to 83 s.", "BoltzTraP2, band interpolation and Boltzmann transport (11 atoms, 5 bands, 665 irreducible k-points): 18 s on 4 vCPUs (AMD EPYC).", "Together these used 24 vCPU-minutes."]}}